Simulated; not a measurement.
{"formula": "Ba2SiAs2", "space_group": "P2_1/c", "property": "refractive index and optical absorption", "method": {"name": "r²SCAN+rVV10 by independent particles, moved to HSE06's gap, without excitons, local fields, phonons or spin–orbit coupling", "program": "dft", "known_error": "In our tests on 54 crystals with direct gaps over 1.2 eV, it missed the refractive index measured below the gap by 3% on average, while Abbe numbers were about a quarter too high, and absorption near the edge was often only half the measured."}, "notes": ["Coordinates of k are in the reciprocal axes of the conventional cell."], "caution": "The crystal's structure or ground state is in some doubt; see the notes after the results.", "structure": {"cell": {"a": 8.71, "b": 9.662, "c": 7.59, "beta": 106.39}, "sites": [["Ba", "4e", 0.0046, 0.1458, 0.2621], ["Ba", "4e", 0.4864, 0.6636, 0.104], ["Si", "4e", 0.3651, 0.0132, 0.965], ["As", "4e", 0.2408, 0.5936, 0.6614], ["As", "4e", 0.2454, 0.0969, 0.6733]], "relaxed_in": "r²SCAN+rVV10", "starting_structure": "a guess, made by putting other elements into another crystal's structure, and relaxing or resizing it with learned potentials"}, "values": {"refractive_index_at_long_wavelengths": 3.12, "electronic_permittivity": 9.73, "refractive_index_at_589_nm": 3.44, "refractive_index_at_589_nm_by_polarisation": {"nearly perpendicular to the bc plane": 2.67, "along b": 3.43, "at 5° from c": 4.2}, "birefringence_at_long_wavelengths": 0.374, "birefringence_at_589_nm": 1.536, "abbe_number": null, "onset_of_direct_absorption_at_1_per_μm_eV": 1.17, "onset_above_band_gap_eV": 0.38, "onset_of_direct_absorption_at_10_per_μm_eV": 1.81, "direct_absorption_at_589_nm_per_μm": 20, "efficiency_of_an_ideal_solar_cell_0.5_μm_thick_by_direct_absorption_percent": 18.8}, "ground_state": {"method": "r²SCAN+rVV10", "program": "dft", "energy_above_hull_meV_per_atom": 0, "magnetic_order": "none"}, "notes_on_the_results": {"notes": ["Every transition is moved up by 0.26 eV, which makes the least direct gap 1.14 eV, as in HSE06. The band gap in HSE06 is 0.79 eV, and without phonons nothing is absorbed between the two.", "The transition across r²SCAN+rVV10's least direct gap, at a point near k = (0.08, 0, −0.25), is weak: its Kane energy 2|p|²/m is 0.44 eV, as a mean over polarisations. The first transition at that point whose mean Kane energy is 1 eV or more lies 1.07 eV higher.", "Some polarisation reaches 1 per μm at 1.14 eV, and at 1.54 eV all of them do, a spread of 0.40 eV. The first polarisation lies nearly perpendicular to the bc plane and the last along c, 83° apart.", "Up to 8 eV, the mean ε₂, smoothed, has peaks of 11 at 3.6 eV and 9.9 at 5.2 eV.", "Light of 589 nm lies above the direct gap, so the index there is the real part of a complex one, which we haven't tested and which can change fast with the wavelength. The mean index doesn't rise from 656 nm to 486, where it is 3.74 and 3.57, so it has no Abbe number.", "Sunlight (AM1.5G) offers 55.3 mA/cm² above the band gap of 0.79 eV, of which a film 500 nm thick on a mirror, with no reflection at its front, absorbs 41.1 by direct transitions. With only the radiative loss of a perfect absorber with that gap, a film's efficiency would be 18.8%. With so indirect a gap a real film also absorbs with a phonon's help, as silicon does, and could be far more efficient.", "The onsets share the error of HSE06's gap. In our tests on 27 semiconductors to which it gave under 1 eV, HSE06 missed the measured gap by 0.2 eV on average.", "The remaining notes are on the crystal's structure and ground state.", "At its size, the gap in r²SCAN+rVV10 is typically 20 to 40% too narrow, by our tests, and can be under half the real one."]}, "run_times": {"this_property": ["HSE06 single point with band energies (20 atoms, 24 k-points, bands at 5 k-points): 52 s on 32 vCPUs (AMD EPYC).", "r²SCAN+rVV10 single point with independent-particle optics, 2 runs (20 atoms, 60 k-points): 45 s (1 k-point for the optics, 72 empty bands) and 12 min (147 empty bands) on 16 vCPUs (AMD EPYC).", "Together these used 3.8 vCPU-hours."]}}